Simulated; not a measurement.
{"material": "amorphous La₀.₉Hf₀.₁O₁.₅₅ on SiGe", "family": "amorphous insulators on silicon, germanium and other cubic channels", "design": {"channel": "SiGe", "host": "La", "guest": "Hf", "share": 0.1, "nitrogen": 0}, "what": "one cell of amorphous La₀.₉Hf₀.₁O₁.₅₅", "formula": "Hf4La32O56", "method": "Quenched from the melt with the learned potential PET-MAD, which also gave the vibrations, and relaxed with its cell in r²SCAN (our DFT code). The gap with vibrations is from one snapshot, so its difference from the gap at rest is noisy. A gap is at Γ. It passes over one filled level for every 20 anions, and up to as many empty ones that are spread over fewer than ten atoms. The optical permittivity is from r²SCAN in VASP.", "check_against_measurements": {"summary": "This method failed its check, against internal photoemission from one group on 12 channels and photoemission from seven groups on silicon. Between channels, a change in the insulator's conduction edge over the channel's valence edge was 0.68 eV off (root mean square), where 0.5 was allowed and predicting no change gives 0.70. A change of insulator was 0.69 eV off for electrons, against 0.64, and 0.87 for holes, against 0.92. Without silica, both were about twice as far off as predicting no change. Against internal photoemission, the conduction edges of insulators other than silica lay 0.5 eV too low on silicon, on average, and 0.5 eV too high on germanium. Barriers for holes were 0.7 eV too high on average, and Al₂O₃'s and HfO₂'s on silicon 0.9 to 2.3 eV too high. Nine of the alloy channels weren't compared, SiGe among them. The channel's gap, which the barrier for electrons subtracts, is unchecked, as are the density, the permittivity and the bonds.", "properties": {}}, "caveats": ["By our own rule, a cell is partly crystallised if its cations' strongest Bragg peak is over half a perfect crystal's. Glassy ones have 0.15 to 0.4 of it, and some lie between.", "The hybrid's gaps of these glasses can miss those of real films by about 2 eV either way. Silica's is 9.9 eV against a measured 8.9 (Afanas'ev and Stesmans, 2000)."], "quench_ps": 13.8, "partly_crystallised": false, "density_g_cm3": 6.276, "optical_permittivity_zz": 4.077, "gap_ev": {"r2scan": 3.895, "hse06": 4.88, "dielectric_dependent_pbe0": 5.576, "dielectric_dependent_pbe0_with_vibrations": 5.375}, "cations": {"Hf": {"anions_around": 5.25, "median_bond_angstrom": 2.046}, "La": {"anions_around": 6.219, "median_bond_angstrom": 2.46}}, "largest_force_left_ev_angstrom": 0.066, "structure_from_learned_potential": {"lattice_angstrom": [[11.658, 0.0, 0.0], [0.0, 11.658, 0.0], [0.0, 0.0, 11.658]], "sites_fractional": [["O", 0.4121, 0.1322, 0.16], ["Hf", 0.2144, 0.0168, 0.5281], ["O", 0.6829, 0.2988, 0.0289], ["O", 0.1253, 0.201, 0.8971], ["La", 0.751, 0.8945, 0.1195], ["La", 0.2277, 0.6883, 0.748], ["O", 0.5994, 0.3881, 0.5396], ["O", 0.0296, 0.7499, 0.0868], ["La", 0.0718, 0.9456, 0.1398], ["La", 0.1929, 0.634, 0.0723], ["La", 0.5638, 0.6633, 0.2268], ["La", 0.431, 0.9675, 0.0368], ["O", 0.5457, 0.4048, 0.8305], ["O", 0.6009, 0.1831, 0.4086], ["La", 0.9391, 0.6818, 0.2757], ["La", 0.9567, 0.2223, 0.6554], ["O", 0.6413, 0.9227, 0.679], ["La", 0.1926, 0.4155, 0.5162], ["O", 0.9331, 0.3684, 0.0237], ["O", 0.4201, 0.3115, 0.3428], ["O", 0.3539, 0.6737, 0.2211], ["O", 0.5602, 0.5691, 0.0315], ["La", 0.3272, 0.4685, 0.2546], ["O", 0.9625, 0.0323, 0.7283], ["O", 0.8146, 0.9486, 0.4989], ["La", 0.0783, 0.4016, 0.8739], ["La", 0.7617, 0.3922, 0.4037], ["O", 0.4221, 0.3719, 0.0888], ["O", 0.9219, 0.4376, 0.7159], ["La", 0.1196, 0.0058, 0.8539], ["O", 0.3749, 0.3803, 0.6007], ["La", 0.8562, 0.1876, 0.0443], ["La", 0.7927, 0.9729, 0.8192], ["O", 0.4527, 0.8585, 0.8703], ["La", 0.9133, 0.0888, 0.3579], ["O", 0.76, 0.1788, 0.7519], ["O", 0.8392, 0.22, 0.4988], ["La", 0.595, 0.2079, 0.8693], ["O", 0.2801, 0.9654, 0.3737], ["O", 0.6138, 0.6415, 0.7074], ["O", 0.8698, 0.4933, 0.2513], ["O", 0.69, 0.058, 0.9835], ["La", 0.4834, 0.5591, 0.5713], ["La", 0.6906, 0.0949, 0.5657], ["O", 0.1162, 0.5777, 0.6258], ["O", 0.9105, 0.9132, 0.2544], ["O", 0.6273, 0.4478, 0.2542], ["O", 0.7775, 0.5748, 0.8978], ["O", 0.1359, 0.3056, 0.6751], ["La", 0.7214, 0.4678, 0.7385], ["O", 0.4112, 0.1303, 0.8979], ["La", 0.0316, 0.383, 0.2152], ["La", 0.4456, 0.9281, 0.6986], ["O", 0.0598, 0.075, 0.5053], ["O", 0.7746, 0.5458, 0.5561], ["O", 0.7596, 0.7007, 0.1824], ["O", 0.3528, 0.613, 0.9074], ["O", 0.9817, 0.4313, 0.4651], ["O", 0.0872, 0.8166, 0.7885], ["Hf", 0.4354, 0.4683, 0.9447], ["La", 0.7535, 0.4837, 0.0804], ["O", 0.3844, 0.7479, 0.621], ["O", 0.9453, 0.997, 0.9918], ["La", 0.2741, 0.1578, 0.304], ["La", 0.5957, 0.7125, 0.8982], ["Hf", 0.4782, 0.268, 0.5032], ["La", 0.315, 0.23, 0.7296], ["O", 0.5056, 0.158, 0.6456], ["La", 0.9327, 0.7117, 0.8939], ["O", 0.1003, 0.5956, 0.8953], ["O", 0.1804, 0.4209, 0.0789], ["O", 0.8128, 0.2184, 0.2344], ["La", 0.3212, 0.7574, 0.4171], ["O", 0.3036, 0.3683, 0.8769], ["O", 0.8518, 0.7811, 0.716], ["La", 0.2768, 0.2336, 0.0262], ["O", 0.2591, 0.0265, 0.6967], ["O", 0.9293, 0.7015, 0.485], ["O", 0.5617, 0.8341, 0.1151], ["O", 0.7607, 0.8181, 0.9427], ["O", 0.3105, 0.1677, 0.5043], ["Hf", 0.9507, 0.5493, 0.5761], ["O", 0.5455, 0.7026, 0.4312], ["O", 0.1807, 0.8468, 0.5446], ["La", 0.5716, 0.2568, 0.2074], ["O", 0.1906, 0.3411, 0.3285], ["O", 0.0732, 0.1375, 0.2193], ["La", 0.9856, 0.8687, 0.5949], ["O", 0.2319, 0.9842, 0.0288], ["O", 0.1102, 0.5734, 0.2453], ["La", 0.7177, 0.7573, 0.5638], ["O", 0.323, 0.559, 0.442]]}, "structure_after_r2scan": {"lattice_angstrom": [[12.081, 0.166, -0.213], [0.166, 11.238, -0.073], [-0.213, -0.073, 11.807]], "sites_fractional": [["O", 0.4244, 0.1229, 0.153], ["Hf", 0.2023, 0.0304, 0.5369], ["O", 0.6909, 0.304, 0.033], ["O", 0.1485, 0.1996, 0.9228], ["La", 0.7387, 0.9045, 0.1116], ["La", 0.2265, 0.687, 0.747], ["O", 0.6111, 0.3729, 0.5559], ["O", 0.0053, 0.7351, 0.0707], ["La", 0.0617, 0.9338, 0.1408], ["La", 0.2009, 0.6674, 0.0645], ["La", 0.5621, 0.6694, 0.2214], ["La", 0.4148, 0.9505, 0.0215], ["O", 0.5435, 0.4179, 0.8358], ["O", 0.5298, 0.1215, 0.446], ["La", 0.935, 0.6948, 0.2718], ["La", 0.9528, 0.2286, 0.6324], ["O", 0.6428, 0.925, 0.6663], ["La", 0.1983, 0.3872, 0.5122], ["O", 0.9452, 0.3625, 0.0261], ["O", 0.4487, 0.3269, 0.3702], ["O", 0.3566, 0.665, 0.2166], ["O", 0.5679, 0.5804, 0.0304], ["La", 0.3402, 0.4625, 0.261], ["O", 0.9612, 0.045, 0.7262], ["O", 0.8117, 0.9536, 0.4965], ["La", 0.078, 0.3978, 0.8724], ["La", 0.7638, 0.4212, 0.4056], ["O", 0.4386, 0.381, 0.0902], ["O", 0.9306, 0.4384, 0.7232], ["La", 0.1136, 0.0051, 0.8557], ["O", 0.3738, 0.3923, 0.6162], ["La", 0.858, 0.1768, 0.0433], ["La", 0.797, 0.9719, 0.8106], ["O", 0.477, 0.8718, 0.8543], ["La", 0.8894, 0.0777, 0.3496], ["O", 0.7512, 0.2025, 0.7414], ["O", 0.8162, 0.2285, 0.4719], ["La", 0.5919, 0.2075, 0.8673], ["O", 0.2851, 0.9685, 0.4022], ["O", 0.615, 0.6374, 0.6921], ["O", 0.8936, 0.4813, 0.2534], ["O", 0.6997, 0.0604, 0.9595], ["La", 0.4734, 0.5753, 0.5627], ["La", 0.6854, 0.1011, 0.5644], ["O", 0.1247, 0.5642, 0.6274], ["O", 0.9006, 0.9013, 0.2417], ["O", 0.6482, 0.4431, 0.2461], ["O", 0.7763, 0.5667, 0.892], ["O", 0.1302, 0.2914, 0.685], ["La", 0.7246, 0.4513, 0.7311], ["O", 0.4075, 0.138, 0.9129], ["La", 0.0447, 0.3576, 0.2076], ["La", 0.4502, 0.93, 0.6798], ["O", 0.0487, 0.0849, 0.5005], ["O", 0.7909, 0.5408, 0.5639], ["O", 0.753, 0.6982, 0.1855], ["O", 0.3543, 0.6342, 0.9137], ["O", 0.9928, 0.4107, 0.4826], ["O", 0.0807, 0.8143, 0.7797], ["Hf", 0.4409, 0.4838, 0.9486], ["La", 0.7644, 0.4924, 0.0793], ["O", 0.3762, 0.7457, 0.6178], ["O", 0.9501, 0.9932, 0.9757], ["La", 0.358, 0.1369, 0.3341], ["La", 0.6087, 0.7089, 0.8812], ["Hf", 0.4781, 0.2762, 0.5362], ["La", 0.3121, 0.2321, 0.7493], ["O", 0.5006, 0.165, 0.6772], ["La", 0.9331, 0.7016, 0.8873], ["O", 0.1114, 0.5939, 0.8924], ["O", 0.1855, 0.4619, 0.1187], ["O", 0.7507, 0.1245, 0.2077], ["La", 0.2613, 0.7561, 0.3984], ["O", 0.3028, 0.3847, 0.8936], ["O", 0.8535, 0.7791, 0.7104], ["La", 0.2932, 0.2501, 0.0433], ["O", 0.2563, 0.0249, 0.7027], ["O", 0.9358, 0.6921, 0.4817], ["O", 0.5564, 0.8492, 0.1191], ["O", 0.7631, 0.8169, 0.9357], ["O", 0.2989, 0.1842, 0.5261], ["Hf", 0.9642, 0.5439, 0.5837], ["O", 0.5801, 0.6682, 0.4291], ["O", 0.1635, 0.856, 0.5463], ["La", 0.5898, 0.2542, 0.1903], ["O", 0.2169, 0.3035, 0.307], ["O", 0.9992, 0.1487, 0.195], ["La", 0.9813, 0.8715, 0.5938], ["O", 0.2193, 0.9059, 0.0226], ["O", 0.1244, 0.766, 0.2637], ["La", 0.7217, 0.751, 0.5579], ["O", 0.2957, 0.5505, 0.4349]]}, "run_times": ["r²SCAN and HSE06 on the channel's crystal in our DFT code (8 atoms): 40 s on 16 vCPUs (AMD EPYC).", "melt, quench and vibrations of the glass with PET-MAD, 6 runs (92 atoms): 702 to 2,034 s each on 4 vCPUs (AMD EPYC, Intel Xeon).", "r²SCAN relaxation of the glass in our DFT code, 6 runs (92 atoms): 170 to 773 s each on 16 vCPUs (AMD EPYC, Intel Xeon).", "levels of the glass in our DFT code, once with HSE06 and twice with dielectric-dependent PBE0, 6 runs (92 atoms): 469 to 843 s each on 16 vCPUs (AMD EPYC, Intel Xeon).", "melt and quench of the insulator on the channel with PET-MAD, 10 runs (206 atoms): 368 to 1,151 s each on 16 vCPUs (AMD EPYC, Intel Xeon).", "r²SCAN relaxation of the stack in our DFT code, 10 runs (206 atoms): 172 to 682 s each on 16 vCPUs (AMD EPYC, Intel Xeon)."]}